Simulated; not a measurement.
{"formula": "CaRh6In5", "space_group": "Cmmm", "property": "relaxed structure and formation energy", "method": {"name": "r²SCAN", "program": "dft", "known_error": "On alloys and other crystals with few anions or none in our tests, it missed measured formation enthalpies by 0.05 eV per atom and volumes by 1.5% on average. Its competing phases and elements may have used any of our builds. Put on one zero, their energies agreed within 0.13 meV per atom in nine of ten, but about one magnetic run in fifty ended in another state."}, "notes": ["A learned potential took the relaxation's first steps, and DFT finished it. No distortion of lower symmetry was looked for, except any that an order of spins or orbitals brings, so the crystal may be unstable against one.", "The hull is built from a list of measured and predicted phases of these elements, in the same method. Most of those were relaxed by a learned potential and then loosely by DFT, which in a few left the potential's cell as it was.", "In our tests the cohesive energies of 22 transition metals missed by 0.4 eV per atom on average, and a compound carries its elements' errors in proportion.", "The states at the Fermi level are averaged over about 0.1 eV.", "A label such as Rh1 counts that element's sites, in the structure's order.", "The formation energy is relative to fcc Ca, fcc Rh and tetragonal In.", "Our list of phases has no other structure of this formula, so none was compared."], "structure": {"cell": {"a": 4.558, "b": 13.684, "c": 6.466}, "sites": [["Ca", "2a", 0, 0, 0], ["Rh", "4l", 0, 0.5, 0.2639], ["Rh", "8n", 0, 0.172, 0.2551], ["In", "2d", 0, 0, 0.5], ["In", "4i", 0, 0.3364, 0], ["In", "4j", 0, 0.3345, 0.5]], "relaxed_in": "r²SCAN", "before_relaxation": {"source": "a calculated one from the Alexandria database", "space_group": "Cmmm", "cell": {"a": 4.607, "b": 13.81, "c": 6.522}, "sites": [["Ca", "2a", 0, 0, 0], ["Rh", "4l", 0, 0.5, 0.264], ["Rh", "8n", 0, 0.1719, 0.255], ["In", "2d", 0, 0, 0.5], ["In", "4i", 0, 0.3366, 0], ["In", "4j", 0, 0.3344, 0.5]]}}, "values": {"formation_energy_eV_per_atom": -0.546, "energy_above_hull_meV_per_atom": 0, "cohesive_energy_eV_per_atom": 4.44, "band_gap_eV": 0.0, "states_at_fermi_level_per_eV_per_atom": 0.22, "unenhanced_sommerfeld_coefficient_mJ_per_K2_per_mol_of_atoms": 0.51, "density_g_per_cm3": 10.14, "volume_Å3_per_atom": 16.8, "magnetic_order": "none", "dimensions_of_bonding": 3, "is_polar": false, "nearest_neighbours_Å": {"Rh–In": 2.73, "Ca–Rh": 2.85}, "neighbours": {"Ca": "8 Rh (4 at 2.85 and 4 at 2.87 Å) and 6 In (4 at 3.19 and 2 at 3.23 Å)", "Rh1": "6 In (2 at 2.73, 2 at 2.74 and 2 at 2.81 Å), 2 Ca at 2.85 Å and 5 Rh (1 at 3.05 and 4 at 3.28 Å)", "Rh2": "7 In at 2.73 to 2.84 Å, 1 Ca at 2.87 Å and 6 Rh at 3.12 to 3.30 Å", "In1": "8 Rh (4 at 2.74 and 4 at 2.84 Å), 4 In at 3.21 Å and 2 Ca at 3.23 Å", "In2": "8 Rh (2 at 2.79, 2 at 2.81 and 4 at 2.82 Å), 2 Ca at 3.19 Å and 4 In (2 at 3.23 and 2 at 3.28 Å)", "In3": "8 Rh (4 at 2.73 and 4 at 2.78 Å) and 6 In (2 at 3.21, 2 at 3.23 and 2 at 3.25 Å)"}, "lowest_mixture_of_other_formulas": [{"formula": "CaRh4In3", "space_group": "P4/mmm", "share_of_atoms": 0.667, "formation_energy_eV_per_atom": -0.547, "structure_is_from": "Alexandria"}, {"formula": "RhIn", "space_group": "Pm-3m", "share_of_atoms": 0.333, "formation_energy_eV_per_atom": -0.515, "structure_is_from": "the Materials Project"}], "energy_above_that_mixture_meV_per_atom": -10}, "notes_on_the_results": {"notes": ["The relaxed crystal is itself among the listed phases, one from Alexandria.", "No lower state came from starting with parallel spins."]}, "run_times": {"relaxation_and_ground_state": ["The learned potential PET-MAD, first guess at the structure, which DFT may not use (12 atoms): 16 s on 4 vCPUs (AMD EPYC).", "r²SCAN single point, 5 runs (12 atoms): from 12 s (160 k-points, light settings) to 26 s (432 k-points) on 4 vCPUs (AMD EPYC), summing to 1.7 min.", "r²SCAN relaxation (12 atoms, 192 k-points, 4 steps): 12 s on 16 vCPUs (AMD EPYC).", "r²SCAN single point with band energies (12 atoms, 216 k-points, bands at 214 k-points): 12 s on 16 vCPUs (AMD EPYC).", "Together these used 14 vCPU-minutes."]}}